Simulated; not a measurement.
{"formula": "RbNdTe2", "space_group": "R-3m", "property": "lattice thermal conductivity", "of": {"temperature_K": 300}, "method": {"name": "the phonons' Boltzmann equation with three-phonon, four-phonon and isotope scattering, and wave-like tunnelling between branches, on forces from r²SCAN+rVV10", "program": "Our DFT code, phono3py 4.13 and FourPhonon 1.3, with our own scripts for the force constants", "known_error": "In our test of r²SCAN near 300 K on 44 crystals that are bonded in three dimensions, it lay typically 13% above single crystals' measured values and 50% above polycrystals', and one in ten was off by a factor of 2."}, "notes": ["The conductivity is a mean over directions, for the perfect lattice as it is at 0 K, whether or not that survives to this temperature.", "The force constants were fitted to the forces in 108 randomly displaced supercells, with Born charges found by perturbation theory in our DFT code with r²SCAN.", "The strongest bonds set the cubic forces' share, which says little of a loosely held atom.", "The carriers' medians are weighted by the heat that each mode carries, and that of the free path needn't be the product of the other two. These medians follow whichever modes still carry the heat, so more scattering can raise them.", "Branches are counted from the lowest at each wavevector.", "The phonons' mesh has 3,969 wavevectors, and a listed mode's share of the heat is that of all its equivalent wavevectors together. The modes nearest Γ also stand for the longer waves that the mesh misses, so their shares, and those of the lowest frequencies, depend on the mesh.", "Tunnelling between branches is in the conductivity, and is left out of the shares of the heat and of the medians.", "The 4f levels of Nd, which scatter phonons and hold heat in a real crystal, are left out.", "Wavevectors q are in the reciprocal axes of the conventional cell.", "Our tests of these vibrations against measurement had no crystal with a partly filled 4f shell in the core.", "The values leave out spin–orbit coupling.", "The remaining notes are on the crystal's structure and ground state.", "Nd is calculated as trivalent, with its 4f electrons held in the core, so their moment and levels are left out. Its PAW file is pslibrary's, regenerated with an added f projector that was set by agreement with VASP.", "The gap in r²SCAN+rVV10 is typically 20 to 30% too narrow, by our tests.", "With spin–orbit coupling a gap in r²SCAN+rVV10 is usually too narrow, so it needn't be nearer the real one than the gap without.", "The ground state's values with spin–orbit coupling are our DFT code's without it, plus the changes that VASP finds in r²SCAN, since our DFT code can't add it with our PAW files that hold 4f electrons in the core."], "caution": "Some of these results are doubtful; see the notes after them.", "structure": {"cell": {"a": 4.608, "c": 25.35}, "sites": [["Rb", "3a", 0, 0, 0], ["Nd", "3b", 0, 0, 0.5], ["Te", "6c", 0, 0, 0.2361]], "relaxed_in": "r²SCAN+rVV10", "starting_structure": "a measured one from the Crystallography Open Database"}, "values": {"conductivity_W_per_m_K": 2.6, "conductivity_by_axis_W_per_m_K": {"a": 2.9, "b": 2.9, "c": 1.9}, "isotopically_pure_conductivity_W_per_m_K": 2.6, "conductivity_in_100_nm_grains_W_per_m_K": 2.1, "conductivity_by_axis_within_one_100_nm_grain_W_per_m_K": {"a": 2.4, "b": 2.4, "c": 1.5}, "frequency_below_which_heat_is_carried_in_100_nm_grains_cm-1": {"50%": 52, "90%": 98}, "percent_of_heat_by_the_lowest_three_branches_in_100_nm_grains": 68, "lattice_thermal_diffusivity_mm2_per_s": 2.5, "isochoric_heat_capacity_MJ_per_m3_K": 1.05, "heat_carriers": {"median_free_path_nm": 16, "median_speed_km_per_s": 1.5, "median_lifetime_ps": 10, "percent_of_heat_capacity_that_carries_half_the_heat": 7.1}, "frequency_below_which_heat_is_carried_cm-1": {"50%": 48, "90%": 90}, "percent_of_heat_by_frequency_cm-1": {"0 to 20": 14, "20 to 40": 22, "40 to 60": 31, "60 to 80": 16, "80 to 100": 8, "100 to 120": 3, "over 120": 4}, "percent_of_heat_by_branch": {"1": 24, "2": 26, "3": 22, "4": 5, "5": 8, "6": 5, "7 to 12": 9}, "modes_that_carry_the_most_heat": [{"branch": 2, "at": "q = (1/21, 0, 1/3)", "equivalent_wavevectors": 6, "frequency_cm-1": 10, "speed_km_per_s": 1.9, "lifetime_ps": 170, "percent_of_heat": 1.7}, {"branch": 1, "at": "q = (0, 1/21, 1/3)", "equivalent_wavevectors": 6, "frequency_cm-1": 10, "speed_km_per_s": 1.8, "lifetime_ps": 190, "percent_of_heat": 1.7}, {"branch": 3, "at": "q = (1/21, 0, 0)", "equivalent_wavevectors": 6, "frequency_cm-1": 13, "speed_km_per_s": 3.5, "lifetime_ps": 40, "percent_of_heat": 1.3}, {"branch": 2, "at": "q = (1/21, 0, 0)", "equivalent_wavevectors": 6, "frequency_cm-1": 8, "speed_km_per_s": 2.1, "lifetime_ps": 100, "percent_of_heat": 1.3}, {"branch": 1, "at": "q = (1/21, 0, 1/3)", "equivalent_wavevectors": 6, "frequency_cm-1": 10, "speed_km_per_s": 1.6, "lifetime_ps": 140, "percent_of_heat": 0.9}, {"branch": 3, "at": "q = (0, 0, 1/3)", "equivalent_wavevectors": 2, "frequency_cm-1": 13, "speed_km_per_s": 2.9, "lifetime_ps": 86, "percent_of_heat": 0.9}, {"branch": 1, "at": "q = (1/21, 0, 0)", "equivalent_wavevectors": 6, "frequency_cm-1": 7, "speed_km_per_s": 2.1, "lifetime_ps": 60, "percent_of_heat": 0.7}, {"branch": 2, "at": "q = (2/21, 0, 1/3)", "equivalent_wavevectors": 6, "frequency_cm-1": 14, "speed_km_per_s": 1.5, "lifetime_ps": 150, "percent_of_heat": 0.7}], "heat_capacity_weighted_anharmonic_linewidth_percent_of_frequency": 1.5, "cubic_forces_at_classical_thermal_displacements_percent_of_harmonic": 23, "four_phonon_percent_of_heat_carrying_phonons_scattering": 12, "tunnelling_percent_of_conductivity": 3}, "ground_state": {"method": "r²SCAN+rVV10", "program": "our DFT code", "energy_above_hull_meV_per_atom": 0, "magnetic_order_without_4f_moments": "none"}, "notes_on_the_results": {"notes": ["The conductivity would be 17% higher without four-phonon scattering, and 4% lower in the relaxation-time approximation.", "Our own correction for the longest sound waves, which phono3py's mesh samples poorly, gives 4% of the conductivity.", "The grains' walls are taken to scatter every phonon. The conductivity in grains includes 0.08 W/(m K) of tunnelling, which was calculated again with the walls' scattering added to the modes' widths. The values by axis within one grain include tunnelling.", "By the fitted force constants, the lowest optical mode at Γ is 68 cm⁻¹, moving the atoms mostly perpendicular to c, with 78% of its kinetic energy on Rb and 19% on Nd; and the lowest mode of the waves that double the cell, at q = (0, 0, 3/2), is 30 cm⁻¹, moving the atoms mostly perpendicular to c, with 57% of its kinetic energy on Te and 43% on Nd. Under 40 cm⁻¹ the fit can be off by tens of cm⁻¹, and can hide a weak instability. A mode can be low because its atoms are heavy, so these shares needn't show which atom is held most loosely.", "A separate calculation of its harmonic spectrum, by frozen waves, found no imaginary mode at its own wavevectors.", "The remaining notes are on the crystal's structure and ground state.", "The ground state's band edges weren't searched for again with spin–orbit coupling, so its gap with that may be too wide."]}, "run_times": {"this_property": ["Drawing of randomly displaced supercells: 1 s on 4 vCPUs (AMD EPYC).", "Our DFT code, r²SCAN+rVV10 single point, 74 runs: from 13 s (16 atoms, 2×2×2 k-mesh) to 36 s (24 atoms, 2×2×2 k-mesh) on 4 vCPUs (AMD EPYC), summing to 30 min.", "Our DFT code, r²SCAN+rVV10 single point, 38 runs: from 13 s (28 atoms, 2×2×2 k-mesh) to 31 s (32 atoms, 18 k-points) on 16 vCPUs (AMD EPYC), summing to 11 min.", "Our DFT code, r²SCAN DFPT permittivity and Born charges with their ground state (4 atoms, 108 k-points, 864-point k-mesh for the field's response in a reduced basis, 1,176-point k-mesh for the sum of the electric susceptibility): 4.4 min on 4 vCPUs (AMD EPYC).", "phono3py and FourPhonon, phonon Boltzmann transport with three-phonon scattering and randomly sampled four-phonon processes, after a fit of force constants to given forces (4 atoms, 3,969 three-phonon q-points): 3.8 min on 16 vCPUs (AMD EPYC).", "Together these used 6.2 vCPU-hours."]}}